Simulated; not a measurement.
{"formula": "GaBO3", "space_group": "R-3c", "property": "electric field gradients and quadrupole couplings", "method": {"name": "r²SCAN", "program": "dft", "known_error": "In our tests on 74 crystals, 83 quadrupole couplings of various elements lay typically 10% from the measured ones, and within 25% four times in five, though small ones can be far off."}, "notes": ["The gradients are for atoms at rest. Vzz is the tensor's principal value of largest size. A coupling is the size of eQVzz/h, for the isotope's tabulated quadrupole moment Q (Stone, IAEA, INDC(NDS)-0833, 2021).", "The remaining notes are on the crystal's structure and ground state.", "The gap in r²SCAN is typically 20 to 30% too narrow, by our tests."], "values": {"sites": {"Ga": {"Vzz_1e21_V_per_m2": -1.7, "asymmetry": 0.0, "Vzz_axis": "along c", "isotope": "69Ga", "quadrupole_coupling_size_MHz": 7.05, "highest_NQR_line_MHz": 3.52}, "B": {"Vzz_1e21_V_per_m2": 2.85, "asymmetry": 0.0, "isotope": "11B", "quadrupole_coupling_size_MHz": 2.8, "highest_NQR_line_MHz": 1.4}, "O": {"Vzz_1e21_V_per_m2": -9.38, "asymmetry": 0.15, "isotope": "17O", "quadrupole_coupling_size_MHz": 5.81, "highest_NQR_line_MHz": 1.73}}}, "structure": {"cell": {"a": 4.572, "c": 14.198}, "sites": [["Ga", "6b", 0, 0, 0], ["B", "6a", 0, 0, 0.25], ["O", "18e", 0.301, 0, 0.25]], "relaxed_in": "r²SCAN", "starting_structure": "a measured one from the Crystallography Open Database"}, "ground_state": {"method": "r²SCAN", "program": "dft", "energy_above_hull_meV_per_atom": 0, "magnetic_order": "none"}, "notes_on_the_results": {"notes": ["By Löwdin's projections, Ga's p orbital along the axis of Vzz holds 0.42 electrons, and the two across it 0.39 each on average. These counts move charge from anions to cations, so they compare only between sites with like neighbours, and to about 0.03 electron. So small an imbalance says little about the gradient."]}, "run_times": {"this_property": ["r²SCAN single point with electric field gradients (10 atoms, 448 k-points): 6 s on 4 vCPUs (Intel Xeon).", "r²SCAN single point (10 atoms, 448 k-points): 3 s on 4 vCPUs (AMD EPYC).", "Together these used 36 vCPU-seconds."]}}